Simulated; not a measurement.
{"formula": "SbPF6", "space_group": "Pm", "property": "refractive index and optical absorption", "method": {"name": "r²SCAN+rVV10 by independent particles, moved to HSE06's gap, without excitons, local fields, phonons or spin–orbit coupling", "program": "dft", "known_error": "In our tests on 54 crystals with direct gaps over 1.2 eV, it missed the refractive index measured below the gap by 3% on average, while Abbe numbers were about a quarter too high, and absorption near the edge was often only half the measured."}, "notes": ["Local fields would lower the index and the absorption most for light polarised perpendicular to its chains. If p, d or f levels of Sb form a band edge, spin–orbit coupling mixes them, which can brighten a weak or forbidden transition, though not one that parity forbids, and can shrink the spread between polarisations.", "The onsets rest on HSE06's gap, which is too narrow in such halides, and leave out excitons, which lower a real edge and so take back part of that error. In our tests on five, that gap lay from 1.5 eV under the measured edge of absorption to 0.3 above it.", "Coordinates of k are in the reciprocal axes of the conventional cell.", "The remaining notes are on the crystal's structure and ground state.", "The gap of a halide in r²SCAN+rVV10 is typically 25 to 35% too narrow, by our tests."], "caution": "Some of these results are doubtful; see the notes after them.", "values": {"refractive_index_at_long_wavelengths": 1.56, "electronic_permittivity": 2.42, "refractive_index_at_589_nm": 1.57, "refractive_index_at_589_nm_by_polarisation": {"perpendicular to the bc plane": 1.56, "along c": 1.58, "along b": 1.59}, "birefringence_at_long_wavelengths": 0.033, "birefringence_at_589_nm": 0.038, "abbe_number": 42, "onset_of_direct_absorption_at_1_per_μm_eV": 6.47, "onset_above_band_gap_eV": 0.31, "onset_of_direct_absorption_at_10_per_μm_eV": 6.61, "direct_absorption_at_589_nm_per_μm": 0, "efficiency_of_an_ideal_solar_cell_0.5_μm_thick_by_direct_absorption_percent": 0.0}, "structure": {"cell": {"a": 4.428, "b": 7.92, "c": 4.208, "beta": 118.69}, "sites": [["Sb", "1a", 0, 0, 0], ["P", "1b", 0.4557, 0.5, 0.4587], ["F", "1a", 0.8952, 0, 0.4393], ["F", "1b", 0.794, 0.5, 0.4208], ["F", "2c", 0.2662, 0.3523, 0.1765], ["F", "2c", 0.6457, 0.1684, 0.8151]], "relaxed_in": "r²SCAN+rVV10", "starting_structure": "a calculated one from the Open Quantum Materials Database"}, "ground_state": {"method": "r²SCAN+rVV10", "program": "dft", "energy_above_hull_meV_per_atom": 54, "magnetic_order": "none"}, "notes_on_the_results": {"notes": ["Every transition is moved up by 1.00 eV, which makes the least direct gap 6.30 eV, as in HSE06. The band gap in HSE06 is 6.16 eV, and without phonons nothing is absorbed between the two.", "The transition across r²SCAN+rVV10's least direct gap, at the zone-boundary point k = (0.5, 0.5, −0.5), is weak: its Kane energy 2|p|²/m is 0.05 eV, as a mean over polarisations. The first transition at that point whose mean Kane energy is 1 eV or more lies 0.63 eV higher.", "Some polarisation reaches 1 per μm at 6.44 eV, and at 6.56 eV all of them do, a spread of 0.12 eV. The first polarisation lies along b and the last at 4° from a, 90° apart.", "Up to 13 eV, the mean ε₂, smoothed by 0.1 eV, has peaks of 3.7 at 7.2 eV, 3.3 at 7.7 eV and 2.4 at 10.6 eV.", "Spin–orbit coupling, which is left out, narrows the least direct gap by 0.14 eV, and may move the onsets by as much.", "The remaining notes are on the crystal's structure and ground state.", "The crystal's relaxation moved far from the starting structure."]}, "run_times": {"this_property": ["HSE06 single point with band energies (8 atoms, 48 k-points, bands at 4 k-points): 11 s on 16 vCPUs (AMD EPYC).", "r²SCAN+rVV10 single point with independent-particle optics (8 atoms, 132 k-points, 59 bands, k·p interpolation between the k-points): 43 s on 4 vCPUs (AMD EPYC).", "r²SCAN+rVV10 single point with independent-particle optics (8 atoms, 132 k-points, 1 k-point for the optics, 17 empty bands): 24 s on 4 vCPUs (AMD EPYC).", "Together these used 7.4 vCPU-minutes."]}}